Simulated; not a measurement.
{"formula": "Sb2Se3", "space_group": "Pnma", "property": "point defect", "of": {"defect": "Te on Sb's site", "site": ["Sb", "4c", 0.2453, 0.25, 0.442]}, "method": {"name": "HSE06 supercell at one k-point, with the atoms held where r²SCAN+rVV10 left them after a search in PBEsol, and corrected for its size", "program": "VASP 6.6.1, with our DFT code for the band gap and the permittivities, our DFT code for the step to the valence-band top, and pydefect 0.10.1 for the correction", "known_error": "Twenty donors' levels were 0.13 eV from measured ones on average, but the eight deeper than 0.1 eV were 0.3 off and the worst 1.2. Any check of this hybrid's levels against measurement, here or in the notes, used r²SCAN's step from the supercell's highest filled level to the valence-band top. None was repeated with the hybrid's own step, which is used here. That step is calculated in our DFT code, and is taken to be the same in VASP."}, "notes": ["Charges from +1 to −1 were calculated, in a supercell of 60 atoms whose images lie 11.5 Å apart. There, at one mean-value k-point, away from Γ, VASP relaxed twelve defect structures with PBEsol, and then, with r²SCAN+rVV10, the best at each charge that the defect held. A relaxation stops, often at its first step in the second functional, once it is predicted to gain under 4 meV more in the first or 8 meV in the second, and that gain is counted. One that runs out of steps may have up to 50 meV left. The size correction (after Kumagai and Oba) uses a static permittivity of 11.5 to 16.3 by axis. Of two sites it is on the one that is lowest at a charge of +1, by 0.08 eV in PBEsol. Its other charges were started only there, and on another site its levels may differ.", "Only the nearest neighbours are listed, so longer bonds may be left out.", "The remaining notes are on the crystal's structure and ground state.", "A crystal with this formula and space group has been made, but this one began from another, predicted structure, and needn't have the same arrangement of atoms.", "Without spin–orbit coupling, a narrow gap in r²SCAN+rVV10 of a compound of Sb, Te, Hg or Tl can be too wide as well as too narrow."], "caution": "Some of these results are doubtful; see the notes after them.", "values": {"host_band_gap_eV": 0.89, "stable_charges": [1, -1], "further_charges_may_be_stable": true, "transition_levels": [{"charges": "+1/-1", "above_valence_band_eV": 0.62, "below_conduction_band_eV": 0.27}]}, "structure": {"cell": {"a": 12.557, "b": 3.818, "c": 12.446}, "sites": [["Sb", "4c", 0.0339, 0.25, 0.2383], ["Sb", "4c", 0.2453, 0.25, 0.442], ["Se", "4c", 0.1109, 0.25, 0.961], ["Se", "4c", 0.2403, 0.25, 0.2336], ["Se", "4c", 0.485, 0.25, 0.8837]], "relaxed_in": "r²SCAN+rVV10", "starting_structure": "a calculated one from the Alexandria database"}, "ground_state": {"method": "r²SCAN+rVV10", "program": "our DFT code", "energy_above_hull_meV_per_atom": 67, "magnetic_order": "none"}, "notes_on_the_results": {"notes": ["The perfect crystal gains by a distortion that a defect or a carrier set off in another calculation, so it is probably unstable at 0 K, and these numbers are for the undistorted form.", "VASP then ran HSE06 on four of the defect's structures and on the perfect cell, with the atoms held. Those are the states that were stable in r²SCAN or might become so, and the hybrid hasn't tested any other charge. The valence-band top is the perfect cell's highest level, moved by HSE06's own step from its k-point to the true top, and the gap of 0.9 eV is HSE06's by our DFT code. These values leave out spin–orbit coupling, which narrows the ground state's gap by 0.07 eV. The step from the perfect cell's highest filled level to the valence-band top is 0.24 eV, by two HSE06 runs in our DFT code on r²SCAN+rVV10's structures: the perfect supercell at its one k-point, and the crystal's own cell on a k-mesh. Having only one k-point shifts that level, usually downwards through the exact exchange, and counting the step from it cancels that error.", "As the Fermi level rises through the gap, the defect's charge goes from +1 to −1. (+1/−1) lies 0.62 eV above the valence-band top and 0.27 eV below the conduction-band bottom. It takes more than one electron at once, but there the charge 0 lies 0.07 eV higher, so near that a negative U isn't shown.", "Counting from the valence-band top, the study from r²SCAN+rVV10's energies, in the same gap, has (+1/−1) at 0.58 eV.", "At a charge of +1, it has 3 Se at 2.59 to 2.62 Å, where Sb had 3 Se at 2.59 to 2.64 Å, and lies 0.3 Å off the site. At a charge of −1, it has 2 Se at 2.57 Å, where Sb had 3 Se at 2.59 to 2.64 Å (of which 1 Se is now 3.64 Å away), and lies 0.4 Å off the site, and one Se atom has moved 0.8 Å away from the defect's site.", "At a charge of −1 at least one starting structure didn't settle, or rearranged the whole cell, and is left out. Not every starting structure settled in the search for a distortion that traps an electron at a charge of +1, so a lower state at a charge of 0 may have been missed.", "The remaining notes are on the crystal's structure and ground state.", "The crystal lies 67 meV per atom above another structure of this formula, a measured one (COD 1537807) in space group Pnma too but with its atoms arranged differently."]}, "run_times": {"this_property": ["Our DFT code, r²SCAN single point (20 atoms, 20 k-points): 20 s on 4 vCPUs (AMD EPYC).", "Our DFT code, r²SCAN single point (20 atoms, 90 k-points): 13 s on 16 vCPUs (AMD EPYC).", "Our DFT code, r²SCAN single point with band energies (20 atoms, 40 k-points, bands at 74 k-points): 32 s on 16 vCPUs (AMD EPYC).", "Our DFT code, r²SCAN single point with band energies, 2 runs (20 atoms, bands at 4 k-points): 17 s (32 k-points) and 30 s (40 k-points) on 4 vCPUs (AMD EPYC).", "Our DFT code, HSE06 single point with band energies (20 atoms, 32 k-points, bands at 1 k-point): 3.0 min on 32 vCPUs (AMD EPYC).", "Our DFT code, r²SCAN DFPT Γ-point phonons, permittivity and Born charges with their ground state (20 atoms, 90 k-points, further k-points of its own for the field's response): 4.6 min on 16 vCPUs (Intel Xeon).", "pydefect, finite-size charge corrections, 16 runs: 2 to 4 s each on 4 vCPUs, summing to 37 s.", "Our DFT code, HSE06 single point of the perfect supercell for the step to the valence-band top (60 atoms, 1 k-point): 74 s on 16 vCPUs (Intel Xeon).", "Our DFT code, HSE06 single point with band edges for the step to the valence-band top (20 atoms, 28 k-points): 2.1 min on 16 vCPUs (Intel Xeon).", "Its runs, timed or not, include those on the perfect crystal, and the semilocal search for the defect's structures."]}}